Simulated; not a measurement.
{"material": "amorphous SiO₂/largely crystalline HfO₂ with an oxide layer of 75% Tl and 25% Al", "family": "dipole layers between amorphous silica and largely crystalline hafnia", "design": {"dopant": "Al", "codopant": "Tl", "share": 75}, "added_cations_1e14_per_cm2": {"Al": 1.81, "Tl": 5.44}, "method": "Learned potentials made this structure. NEP89 quenched the two films, and PET-MAD relaxed them, and then, with every mass set to 25 u, melted the middle of the stack at 5000 K, held it at 3200 K for 4.5 ps, cooled it to 1400 K in 9 ps and then to 100 K, and relaxed it. r²SCAN at 500 eV (PAW, Γ point, dipole correction) then relaxed it for up to 12 steps, towards 0.12 eV/Å. Atoms tagged 0 stayed where the potentials put them, and those tagged 2 moved as one body. The undoped stacks' and crystalline oxides' values were calculated beforehand in the DFT code, with the same PAW files. A threshold shift is the vacuum step of a blank, which is the same stack with a layer of HfO₂, less this stack's.", "check_against_measurements": "This method missed its check: for six elements, differences between mean shifts were 0.32 V off, where 0.25 was allowed and predicting no change gives 0.44. That supports a large change's direction, and not its size. The other quantities are unchecked. Measured with Al alone, in other stacks: +40 mV for each 10¹⁴/cm² (Suarez-Segovia et al., IEEE Electron Device Letters), and +0.12 V for 0.56 nm of its oxide (Zheng et al., IEEE Transactions on Electron Devices, 2022). No measured shift was compared for Tl.", "limits": "There is no silicon channel, gate metal or fixed charge, and the layer was put at the interface by hand. The potentials have no explicit long-range electrostatics. PET-MAD's energies favour large dipoles more than r²SCAN's do, so it probably exaggerates differences between layers. The slab's free faces can set its gap. The melt's height is fixed by an assumed volume for each oxide, which the added thickness mostly repeats.", "note": "This is one small glass. Its step scatters from glass to glass by 0.6 to 1.2 V, depending on the layer, so only the mean of many is a prediction. A state's shares are as the DFT code divides it among the atoms, and another division would give other shares.", "zero_of_the_shifts": "The blank only adds HfO₂ to HfO₂, which should shift nothing, yet its vacuum step lies 0.26 ± 0.05 V from that of the stack with no layer, for an unknown cause. So the zero of these shifts is unsure by about that much, and those from the blank were mostly more negative than the measured ones.", "threshold_shift_of_all_cells_V": {"mean": -1.077, "standard_error": 0.091, "cells": 123, "mean_from_the_stack_with_no_layer": -0.815}, "r2SCAN": {"vacuum_step_hafnia_less_silica_eV": -0.735, "slab_gap_eV": 3.04, "highest_filled_state_shares": {"Si": 0.02, "O": 0.59, "Hf": 0.04, "Al": 0.0, "Tl": 0.35}, "lowest_empty_state_shares": {"Si": 0.1, "O": 0.46, "Hf": 0.06, "Al": 0.01, "Tl": 0.38}, "threshold_shift_V": -0.116, "largest_force_left_eV_per_angstrom": 0.281, "dopants": {"Al": {"effective_coordination_number": 3.99, "oxygen_bond_angstrom": 1.76, "share_of_its_oxygens_on_Si": 0.0, "share_of_its_oxygens_on_Hf": 1.0}, "Tl": {"effective_coordination_number": 2.66, "oxygen_bond_angstrom": 2.549, "share_of_its_oxygens_on_Si": 0.23, "share_of_its_oxygens_on_Hf": 0.77}}, "Si_O_Si_bridges": 47, "oxygens_on_one_Si": 2, "O_O_bonds": 0}, "structure_from_the_learned_potentials": {"cell_angstrom": [10.5, 10.5, 29.0], "elements": "Si O Si O O O O O O Si O O O O Si Si O Si O Si O O O O Si O Si Si O O Si O O Si Si Si O O O Si O Si O O O Si Si Si Si O O O O O O O O O O O Si Si O O Si O O Si O O O O O O O Hf Hf O O Hf O O O Hf O O Hf O Hf O O Hf O Hf O O Hf Hf O O Hf O O Hf O O O O Hf Hf Hf O O O O O Hf O Hf O O O O O O O O Hf Hf O O O Hf Hf Hf O O O O O O Hf Hf O Al O Tl O O Tl O O Al Tl Tl O Tl Tl", "tags": "00010100001101010001111001111001111101100101001000011001000111011110001111212111112121212121211111221211212122221112212222211211122122121222122211111111111111", "positions_angstrom": [[9.522, 5.212, 6.456], [1.116, 10.161, 7.666], [8.882, 2.516, 6.449], [1.594, 9.725, 11.618], [2.77, 6.05, 5.624], [8.18, 3.174, 12.4], [8.828, 3.955, 5.672], [6.67, 3.954, 9.022], [2.35, 8.626, 5.742], [1.227, 9.735, 6.077], [0.621, 7.551, 12.817], [9.437, 5.47, 12.699], [7.623, 1.512, 6.182], [4.475, 8.466, 9.901], [9.323, 7.994, 6.396], [3.381, 4.426, 9.196], [2.025, 3.406, 5.361], [4.542, 7.228, 8.907], [2.175, 1.933, 7.412], [2.774, 0.259, 11.166], [8.562, 1.326, 10.551], [0.784, 1.828, 9.608], [2.421, 1.788, 11.658], [5.944, 7.46, 8.088], [6.15, 8.318, 6.708], [4.149, 10.106, 11.839], [9.662, 6.991, 13.279], [9.91, 7.989, 9.51], [2.846, 0.322, 9.544], [8.635, 5.38, 7.824], [1.447, 2.0, 5.954], [7.344, 9.582, 10.626], [6.18, 2.202, 11.003], [7.556, 8.157, 11.367], [9.355, 4.136, 11.77], [1.396, 2.779, 10.795], [1.71, 0.561, 5.234], [4.286, 3.129, 9.524], [5.965, 7.886, 11.91], [3.375, 7.465, 6.192], [9.518, 6.581, 5.613], [7.579, 1.754, 11.792], [7.717, 8.217, 6.288], [4.232, 5.778, 9.599], [3.365, 7.484, 7.817], [2.111, 4.739, 6.337], [1.548, 8.094, 11.611], [8.258, 4.146, 8.799], [6.875, 0.624, 7.348], [3.033, 4.495, 7.633], [9.944, 7.774, 7.902], [7.404, 0.632, 12.891], [0.262, 3.325, 11.814], [5.924, 9.937, 6.8], [8.842, 2.826, 8.047], [9.844, 9.586, 9.849], [4.935, 7.755, 5.737], [0.576, 4.932, 6.836], [10.242, 9.147, 5.707], [0.816, 7.529, 10.244], [8.467, 10.411, 9.769], [5.808, 2.658, 9.462], [5.98, 1.523, 8.341], [8.538, 7.369, 10.258], [4.486, 8.522, 11.49], [8.976, 4.421, 10.23], [8.411, 7.928, 12.74], [1.67, 0.915, 8.564], [10.326, 1.927, 6.077], [8.086, 10.448, 8.193], [2.108, 4.119, 10.177], [3.13, 7.668, 11.938], [4.822, 8.945, 19.745], [6.042, 2.415, 14.799], [1.395, 4.674, 23.762], [4.905, 10.384, 18.185], [8.4, 6.119, 22.232], [9.683, 7.1, 14.885], [8.293, 1.166, 19.95], [1.359, 10.434, 18.179], [4.89, 6.474, 20.087], [4.982, 4.595, 16.463], [6.643, 2.283, 21.756], [10.039, 7.904, 19.699], [1.388, 2.231, 23.699], [8.347, 8.904, 20.204], [3.144, 3.526, 23.338], [4.636, 3.681, 19.487], [6.645, 3.533, 23.342], [0.015, 4.562, 18.172], [4.898, 9.925, 23.758], [3.234, 2.281, 19.702], [10.142, 7.526, 21.741], [3.095, 7.819, 19.591], [8.624, 3.607, 19.623], [0.992, 9.529, 16.326], [10.418, 2.675, 19.535], [6.7, 2.593, 19.643], [6.648, 10.253, 21.945], [8.401, 9.931, 23.756], [8.551, 5.246, 18.313], [3.148, 4.997, 21.946], [6.707, 4.257, 18.442], [6.583, 7.894, 19.683], [10.144, 10.252, 21.934], [0.173, 1.661, 17.87], [3.143, 2.276, 21.75], [1.347, 8.935, 19.632], [4.898, 0.868, 22.236], [10.148, 8.78, 23.324], [1.396, 0.865, 22.223], [10.137, 2.28, 21.744], [6.536, 6.716, 18.013], [1.41, 1.125, 20.069], [9.797, 9.641, 18.271], [8.396, 2.238, 23.708], [4.898, 6.116, 22.235], [8.24, 4.354, 16.407], [3.149, 8.778, 23.328], [6.658, 7.531, 21.75], [3.151, 7.525, 21.746], [3.15, 10.249, 21.938], [4.892, 4.677, 23.766], [3.147, 1.191, 17.984], [8.188, 9.435, 15.746], [1.397, 7.483, 23.694], [9.627, 7.085, 17.818], [6.512, 3.36, 16.476], [9.773, 8.525, 16.352], [8.408, 7.487, 23.707], [6.647, 5.004, 21.953], [6.333, 1.766, 17.773], [8.396, 0.872, 22.23], [1.397, 6.111, 22.228], [4.95, 5.342, 18.36], [4.891, 2.234, 23.712], [8.421, 6.378, 20.046], [4.903, 7.484, 23.705], [8.397, 4.682, 23.763], [10.147, 4.998, 21.942], [3.191, 9.133, 17.938], [6.653, 8.781, 23.334], [10.143, 3.527, 23.334], [1.399, 9.925, 23.749], [1.509, 5.232, 18.858], [2.965, 6.1, 18.243], [5.425, 4.025, 12.969], [5.009, 1.134, 20.009], [4.976, 10.237, 16.095], [10.454, 3.295, 15.823], [6.802, 9.592, 18.34], [1.771, 3.684, 19.636], [8.295, 10.207, 19.015], [3.092, 8.333, 15.568], [6.62, 7.273, 15.463], [1.222, 6.455, 20.07], [3.489, 1.642, 15.301], [6.743, 0.288, 14.894]]}, "structure_after_r2SCAN": {"cell_angstrom": [10.5, 10.5, 29.0], "elements": "Si O Si O O O O O O Si O O O O Si Si O Si O Si O O O O Si O Si Si O O Si O O Si Si Si O O O Si O Si O O O Si Si Si Si O O O O O O O O O O O Si Si O O Si O O Si O O O O O O O Hf Hf O O Hf O O O Hf O O Hf O Hf O O Hf O Hf O O Hf Hf O O Hf O O Hf O O O O Hf Hf Hf O O O O O Hf O Hf O O O O O O O O Hf Hf O O O Hf Hf Hf O O O O O O Hf Hf O Al O Tl O O Tl O O Al Tl Tl O Tl Tl", "tags": "00010100001101010001111001111001111101100101001000011001000111011110001111212111112121212121211111221211212122221112212222211211122122121222122211111111111111", "positions_angstrom": [[9.522, 5.212, 6.456], [1.116, 10.161, 7.666], [8.882, 2.516, 6.449], [1.558, 9.771, 11.604], [2.77, 6.05, 5.624], [8.155, 3.309, 12.302], [8.828, 3.955, 5.672], [6.67, 3.954, 9.022], [2.35, 8.626, 5.742], [1.227, 9.735, 6.077], [0.539, 7.668, 12.871], [9.519, 5.544, 12.54], [7.623, 1.512, 6.182], [4.422, 8.467, 9.88], [9.323, 7.994, 6.396], [3.391, 4.423, 9.195], [2.025, 3.406, 5.361], [4.542, 7.228, 8.907], [2.175, 1.933, 7.412], [2.757, 0.271, 11.142], [8.514, 1.384, 10.533], [0.775, 1.828, 9.584], [2.429, 1.811, 11.615], [5.944, 7.46, 8.088], [6.15, 8.318, 6.708], [4.122, 10.112, 11.777], [9.585, 7.0, 13.268], [9.857, 8.014, 9.518], [2.845, 0.323, 9.52], [8.635, 5.38, 7.824], [1.447, 2.0, 5.954], [7.312, 9.634, 10.656], [6.141, 2.202, 10.996], [7.503, 8.18, 11.345], [9.369, 4.18, 11.711], [1.378, 2.79, 10.77], [1.71, 0.561, 5.234], [4.281, 3.118, 9.476], [5.914, 7.874, 11.834], [3.375, 7.465, 6.192], [9.518, 6.581, 5.613], [7.555, 1.844, 11.826], [7.717, 8.217, 6.288], [4.238, 5.778, 9.587], [3.365, 7.484, 7.817], [2.111, 4.739, 6.337], [1.474, 8.139, 11.646], [8.258, 4.146, 8.799], [6.875, 0.624, 7.348], [3.033, 4.495, 7.633], [9.944, 7.774, 7.902], [7.413, 0.893, 13.042], [0.259, 3.324, 11.79], [5.924, 9.937, 6.8], [8.842, 2.826, 8.047], [9.808, 9.613, 9.852], [4.935, 7.755, 5.737], [0.576, 4.932, 6.836], [10.242, 9.147, 5.707], [0.749, 7.557, 10.28], [8.434, 10.457, 9.796], [5.808, 2.655, 9.476], [5.98, 1.523, 8.341], [8.455, 7.413, 10.19], [4.434, 8.517, 11.473], [9.064, 4.451, 10.151], [8.376, 7.948, 12.683], [1.67, 0.915, 8.564], [10.326, 1.927, 6.077], [8.086, 10.448, 8.193], [2.101, 4.122, 10.148], [3.06, 7.694, 11.921], [3.516, 8.533, 19.808], [4.806, 2.145, 14.75], [0.069, 4.297, 23.811], [3.588, 9.986, 18.163], [7.074, 5.742, 22.28], [9.475, 6.903, 14.852], [6.948, 0.728, 20.01], [0.072, 10.036, 18.247], [3.583, 6.06, 20.157], [3.625, 4.1, 16.566], [5.317, 1.906, 21.805], [8.73, 7.488, 19.731], [0.063, 1.853, 23.748], [7.04, 8.486, 20.248], [1.818, 3.149, 23.387], [3.343, 3.286, 19.561], [5.319, 3.156, 23.391], [-1.277, 4.089, 18.245], [3.572, 9.548, 23.807], [1.943, 1.886, 19.748], [8.816, 7.149, 21.79], [1.79, 7.417, 19.637], [7.318, 3.168, 19.66], [-0.227, 9.306, 16.407], [9.134, 2.291, 19.562], [5.371, 2.194, 19.677], [5.322, 9.876, 21.994], [7.075, 9.554, 23.805], [7.278, 4.787, 18.342], [1.822, 4.62, 21.995], [5.408, 3.882, 18.517], [5.26, 7.508, 19.71], [8.819, 9.875, 21.984], [-1.18, 1.232, 17.946], [1.817, 1.899, 21.799], [0.027, 8.52, 19.736], [3.572, 0.49, 22.285], [8.822, 8.403, 23.373], [0.07, 0.487, 22.272], [8.811, 1.903, 21.793], [5.152, 6.35, 18.036], [0.098, 0.754, 20.151], [8.517, 9.18, 18.332], [7.07, 1.861, 23.757], [3.572, 5.738, 22.284], [6.92, 3.926, 16.464], [1.824, 8.401, 23.377], [5.332, 7.154, 21.798], [1.826, 7.147, 21.795], [1.824, 9.872, 21.987], [3.566, 4.3, 23.815], [1.827, 0.808, 18.057], [7.056, 8.465, 15.786], [0.072, 7.106, 23.743], [8.467, 6.575, 17.875], [5.182, 2.909, 16.492], [8.746, 7.999, 16.408], [7.082, 7.11, 23.756], [5.321, 4.627, 22.002], [4.959, 1.373, 17.846], [7.07, 0.494, 22.279], [0.071, 5.734, 22.276], [3.644, 4.932, 18.389], [3.565, 1.856, 23.761], [7.099, 5.959, 20.077], [3.577, 7.107, 23.754], [7.071, 4.304, 23.812], [8.821, 4.621, 21.991], [1.844, 8.714, 18.063], [5.327, 8.404, 23.383], [8.818, 3.15, 23.383], [0.073, 9.548, 23.798], [0.198, 4.831, 18.897], [1.645, 5.704, 18.302], [4.543, 3.652, 12.967], [3.678, 0.755, 20.118], [3.555, 9.797, 16.226], [9.044, 2.637, 15.745], [5.499, 9.193, 18.395], [0.497, 3.3, 19.688], [7.007, 9.781, 19.046], [1.9, 7.965, 15.637], [5.224, 7.042, 15.555], [-0.109, 6.025, 20.136], [2.356, 1.112, 15.202], [5.716, -0.305, 14.322]]}, "run_times": ["melt and quench of 2 cells with the learned potential PET-MAD, 64 runs (158 atoms): 2,006 to 5,754 s each on 4 vCPUs (AMD EPYC, Intel Xeon).", "r²SCAN relaxation, 123 runs (158 atoms): 98 to 1,261 s each on 16 vCPUs (AMD EPYC, Intel Xeon).", "HSE06 single point, 4 runs (158 atoms): 378 to 661 s each on 16 vCPUs (AMD EPYC, Intel Xeon)."]}